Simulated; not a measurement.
{"step": "Si2H6* + Cl* → SiH3SiH2* + HCl*", "covered_by": "Cl*, 12 in the cell, or 8.9 a nm²", "face": "Mo₃Si(110)", "about": "Part of a network of reactions for the thermal atomic layer deposition of Mo3Si on itself. The slab was cut from the crystal at rev-vdW-DF2's lattice (a = 4.891 Å), and is 6.7 Å thick, with its lowest 44% of atoms held and Si outermost. In rev-vdW-DF2 it had the lowest surface energy of 15 endings of 5 low-index faces that aren't polar, each in its smallest cell, at chemical potentials midway between those of the film's equilibria with its two neighbouring solids. In rev-vdW-DF2's tests of this slab with Cl, CO and an adatom, a finer k-mesh than the energies' moved an energy of adsorption by up to 0.008 eV (0.5%), a wider cell (where the site was the same) by 0.005 eV (0.3%), and more held layers by 0.05 eV (3.1%), where the percentages are of those energies' mean size.", "method": "Plane-wave PAW DFT in our DFT code. rev-vdW-DF2 made the structures and vibrations, from starts that learned potentials proposed, and r²SCAN+rVV10, optB88-vdW and RPBE are single points on those structures. optB88-vdW is close kin to rev-vdW-DF2, so their agreement shows little. RPBE has no dispersion, so it binds large fragments too weakly, to the slab and to each other. A star marks what is adsorbed. Energies are electronic, with no zero-point energy unless they say so. PET-MAD ran with D3 dispersion. The slab is Mo48Si24, with its lowest 32 atoms held, in a cell of 1.35 nm² by 25 Å, with a dipole correction. Its k-mesh is 2×2 shifted for structures and 3×3 shifted for energies, which are extrapolated from a Gaussian smearing of 0.2 eV. Each energy had a search for lower electronic states. rev-vdW-DF2's also tested for a magnet, and the other methods have spin only where it found one. In a bond or a structure the slab's atoms are marked (s) and the layer's (l), and z is from the slab's highest atom under the layer alone. Atoms count as bonded within 1.22 times the sum of their covalent radii plus 0.1 Å, and hollows of different stacking aren't told apart. Wavenumbers are with the slab held still, so by the reduced mass the stretch of a bond to one of its atoms is too low, by up to about half where that atom is much the lighter. The layer is held still too, so the stretch of a heavy atom's bond to one of its light atoms can be several times too low. The layer's copies are spectators, and whatever the equation names is added to them. Every structure has that same count, which stay whole on the slab but are arranged anew, and its energy is taken against the layer alone, as its own search arranged it, which needn't be the lowest way. What is added can squeeze the spectators into the rest of a small cell, which can cost more than on a wide face at this coverage. Only a metal atom that is added, bare or in a complex, may bond to spectators, and not if one of its ligands is their like. Any other bond to one counts as another species, and so as another step. Whether such a layer would form, or last at a process's temperature, isn't tested here. Each reactant and product is at its lowest found, in a cell of its own with the whole layer. But Si2H6* was sought by landing the free molecule, so a lower form may lie behind a barrier. A path may pass through such a form, and the values still count from the given one.", "the_layer_alone_in_rev-vdW-DF2": {"copies_by_their_bonds": {"Cl to 1 Mo": 4, "Cl to 1 Si": 4, "Cl to 1 Mo and 1 Si": 4}}, "search": "The learned potential PET-MAD began 18 scans and 40 guesses with the bonds half made, tried tops in 112 further arrangements of the spectators, and refined the lowest. A further search put DFT's top on the clean face among the spectators. DFT tried only the lowest few paths, and a lower one may exist. Moves between sites, of the spectators too, are taken to be faster than the step.", "known_errors": ["Against 15 barriers of small molecules on Ru, Rh, Ir and NiAl, derived from measurements (three are those of functionals that match molecular beams, one of them RPBE), the mean absolute error was 0.41 eV (46% of the mean size) in rev-vdW-DF2, 0.50 (55%) in r²SCAN+rVV10, 0.35 (39%) in optB88-vdW and 0.16 (18%) in RPBE. On average rev-vdW-DF2 put the 7 from the gas 0.56 eV (77%) too low, the 5 splittings on the surface 0.29 eV (31%) too low and the 3 recombinations 0.28 eV (22%) too high. In rev-vdW-DF2, 29 differences between them of over 0.2 eV (0.87 on average) were 58% off, and 86% had the right sign. So rev-vdW-DF2 missed our pass mark (0.2 eV and 25%, with differences under 50% off and 85% right in sign). RPBE met it. Trends between faces are barely tested. No measured case had a halogen, a precursor or a large ligand, or was on Mo or a silicide.", "That check is of clean faces. Among spectators only two values were checked, water's binding among O on Ru and CO's barrier to burning among O on Rh (with 0.44 of a layer, against the measured 0.5), and the mean absolute error was 0.18 eV (20% of the mean size) in rev-vdW-DF2, 0.33 (37%) in r²SCAN+rVV10, 0.18 (21%) in optB88-vdW and 0.27 (30%) in RPBE. These are too few for a pass.", "A lower arrangement may exist. A fragment that is no step's reactant has seldom had such a start.", "Of 161 random states and tops on covered faces, a search twice as long from another seed found one lower by over 0.1 eV for 29 (18%), by 1.12 eV at most, and only a higher one for 25. It found one for 1 of the 2 that had none.", "In 14 random cases with no spin in the narrower cells, VASP's r²SCAN+rVV10 gave the saddles' heights over their two ends within 0.008 eV of this program's on average (1.0% of their mean size), and 0.04 eV at worst."], "outcome": "The top is a saddle that was converged on DFT's forces, with a negative curvature along its mode. DFT relaxations from its two sides gave the structures before and after it. Those could stop at 0.05 eV/Å, so either may be a shelf and no true minimum.", "top_above_the_reactants_eV": {"covered": {"rev-vdW-DF2": 1.66, "r²SCAN+rVV10": 1.85, "optB88-vdW": 1.76, "RPBE": 2.63, "range": "0.97 eV, 49% of their mean size (0.19 eV without RPBE)"}, "clean": {"rev-vdW-DF2": 0.47, "r²SCAN+rVV10": 0.46, "optB88-vdW": 0.59, "RPBE": 0.55}}, "top_above_the_products_eV": {"covered": {"rev-vdW-DF2": 1.18, "r²SCAN+rVV10": 1.36, "optB88-vdW": 1.21, "RPBE": 1.89, "range": "0.71 eV, 50% of their mean size (0.18 eV without RPBE)"}, "clean": {"rev-vdW-DF2": 0.02, "r²SCAN+rVV10": 0.04, "optB88-vdW": 0.04, "RPBE": 0.13}}, "reaction_energy_eV": {"covered": {"rev-vdW-DF2": 0.48, "r²SCAN+rVV10": 0.49, "optB88-vdW": 0.54, "RPBE": 0.74, "range": "0.26 eV, 46% of their mean size (0.06 eV without RPBE)", "signs": "agree"}}, "rise_of_the_top_from_the_clean_face_eV": {"rev-vdW-DF2": 3.82, "r²SCAN+rVV10": 4.07, "optB88-vdW": 3.64, "RPBE": 4.62, "range": "0.98 eV, 24% of their mean size (0.43 eV without RPBE)", "signs": "agree"}, "rates": {"about": "By transition-state theory, at kT/h over the highest in free energy of the top and the two sides, with no tunnelling, diffusion or count of equivalent paths. Where two fragments meet, a constant is per site, and is to be multiplied by both coverages. The adsorbate's atoms vibrate harmonically on a rigid slab, with imaginary modes and those under 50 cm⁻¹ raised to that, which understates the entropy of what is loosely bound. They leave out the layer's own vibrations and the entropy of its arrangements.", "°C": [200, 300, 400], "forward": {"rev-vdW-DF2_zero_point_change_to_the_top_eV": -0.09, "rev-vdW-DF2_prefactor_over_the_top_at_300_°C_per_s": "4.8e+10", "log10_rate_constant_per_s": {"rev-vdW-DF2": [-6.0, -3.1, -1.1], "r²SCAN+rVV10": [-8.0, -4.8, -2.5], "optB88-vdW": [-7.1, -4.0, -1.8], "RPBE": [-16.4, -11.7, -8.4], "range": [10.4, 8.6, 7.3], "range_without_RPBE": [2.0, 1.7, 1.4]}}, "backward": {"rev-vdW-DF2_zero_point_change_to_the_top_eV": -0.08, "rev-vdW-DF2_prefactor_over_the_top_at_300_°C_per_s": "6.5e+10", "log10_rate_constant_per_s": {"rev-vdW-DF2": [-0.9, 1.1, 2.5], "r²SCAN+rVV10": [-2.8, -0.4, 1.2], "optB88-vdW": [-1.2, 0.8, 2.3], "RPBE": [-8.4, -5.1, -2.7], "range": [7.5, 6.2, 5.2], "range_without_RPBE": [1.9, 1.5, 1.3]}}}, "in_rev-vdW-DF2": {"apart": {"Si2H6*": "it lies clear of the slab", "Cl*": "Cl to 1 Mo", "HCl*": "it lies clear of the slab", "SiH3SiH2*": "Si to 1 Si"}, "along_the_path": {"before": {"eV_against_the_top_on_the_structures_mesh": -0.29, "parting_Si5–H8_Å": 1.59, "forming_H8–Cl9_Å": 2.29, "bonded": "Si to 1 Mo and 1 Si; H to 1 Mo; H to 1 Si; Cl to 1 Mo"}, "top": {"eV_against_the_top_on_the_structures_mesh": 0.0, "parting_Si5–H8_Å": 1.94, "forming_H8–Cl9_Å": 1.51, "bonded": "Si to 1 Mo and 1 Si; H to 1 Mo; Cl to 1 Mo"}, "after": {"eV_against_the_top_on_the_structures_mesh": -0.35, "parting_Si5–H8_Å": 3.13, "forming_H8–Cl9_Å": 1.39, "bonded": "Si to 1 Mo and 1 Si; H to 1 Mo; Cl to 1 Mo"}}, "at_the_top": {"bonds_to_the_slab_Å": {"Si5–Si(s)": [2.36], "Si5–Mo(s)": [2.97], "H6–Mo(s)": [1.91], "Cl9–Mo(s)": [2.51]}, "own_bonds_Å": {"Si1–H2": 1.49, "Si1–H3": 1.49, "Si1–H4": 1.48, "Si1–Si5": 2.36, "Si5–H6": 1.63, "Si5–H7": 1.48, "H8–Cl9": 1.51}, "bader_charge_e": -0.09, "bader_charges_e": {"Si1": 2.15, "H2": -0.63, "H3": -0.64, "H4": -0.63, "Si5": 1.06, "H6": -0.55, "H7": -0.61, "H8": 0.13, "Cl9": -0.38}, "work_function_eV": {"the_layer_alone": 5.84, "with_it": 5.36}, "wavenumbers_cm-1": "413i 65 79 124 142 147 163 192 269 305 432 469 493 524 638 709 778 818 837 902 913 1264 1418 2145 2167 2201 2206", "to_the_nearest_spectators_Å": ["H6–Cl(l) 2.65", "Cl9–Cl(l) 3.13", "H7–Cl(l) 3.24"], "structure_Å": "Si1 0.00 0.00 3.96; H2 -1.24 0.63 4.49; H3 1.17 0.43 4.79; H4 -0.11 -1.48 3.95; Si5 0.38 0.97 1.84; H6 1.39 -0.09 1.13; H7 1.17 2.21 2.06; H8 -1.41 1.71 1.79; Cl9 -2.72 2.45 1.81; Mo(s) 1.15 -0.24 -0.76; Si(s) -0.64 1.52 -0.22; Mo(s) -2.95 2.51 -0.69; Cl(l) 3.66 -1.03 2.13; Cl(l) -3.61 5.44 2.00; Cl(l) 2.46 5.16 1.73"}}, "notes": ["Si2H6* is bound differently on the clean face (Si to 2 Mo and 2 Si; H to 1 Mo; Si to 1 Mo and 1 Si; H to 1 Si), so the two faces' values are of unlike states."], "doubts": ["Some of these results are doubtful; see the notes after them."], "notes_on_the_results": {"doubts": ["In rev-vdW-DF2 1 of 5 starts of Si2H6* didn't stay as they were. The lowest of those became 2 SiH3*, 1.91 eV above the given state, which may be short-lived.", "The top, with the layer, moves an atom of the slab by about 1.07 Å, so it doesn't simply lie on the face as that was cut."]}, "run_times": ["a search for a fragment's layers with the learned potential PET-MAD (92 atoms): 3,029 s on 16 vCPUs (AMD EPYC).", "anneals by molecular dynamics, and relaxations with a learned potential, and not DFT (84 atoms): 100 s on one shared H100.", "relaxations with a learned potential, and not DFT (84 atoms): 2 s on one shared H100.", "rev-vdW-DF2 relaxation of a slab in our DFT code, 5 runs (84 atoms): 75 to 127 s each on 16 vCPUs (AMD EPYC).", "rev-vdW-DF2 single point on a slab in our DFT code, with a search for lower electronic states, 4 runs (84 to 93 atoms): 36 to 483 s each on 16 vCPUs (AMD EPYC, Intel Xeon).", "a search for a fragment's poses with the learned potential PET-MAD (80 atoms): 496 s on 16 vCPUs (AMD EPYC).", "a search for a step's saddles with the learned potential PET-MAD, 3 runs (81 to 93 atoms): 1,539 to 2,488 s each on 16 vCPUs (AMD EPYC, Intel Xeon).", "a search for a fragment's poses among spectators with the learned potential PET-MAD (92 atoms): 957 s on 16 vCPUs (AMD EPYC).", "rev-vdW-DF2 search for a saddle and its ends in our DFT code, with the learned potential PET-MAD choosing the steps, 3 runs (93 atoms): 324 to 617 s each on 16 vCPUs (AMD EPYC, Intel Xeon).", "r²SCAN+rVV10 single point on a slab in our DFT code, with a search for lower electronic states, 2 runs (84 to 93 atoms): 141 to 176 s each on 16 vCPUs (AMD EPYC).", "optB88-vdW single point on a slab in our DFT code, with a search for lower electronic states, 2 runs (84 to 93 atoms): 96 to 173 s each on 16 vCPUs (Intel Xeon).", "RPBE single point on a slab in our DFT code, with a search for lower electronic states, 2 runs (84 to 93 atoms): 44 to 47 s each on 16 vCPUs (AMD EPYC).", "rev-vdW-DF2 force constants of an adsorbate by finite differences in our DFT code, 2 runs (93 atoms): 345 to 1,060 s each on 16 vCPUs (AMD EPYC, Intel Xeon)."]}